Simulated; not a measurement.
{"formula": "Ta2AuC", "space_group": "R-3m", "property": "Bader charges", "method": {"name": "r²SCAN, with Bader's analysis of the density", "program": "our DFT code", "known_error": "In our tests on over 100 crystals, our DFT code's and VASP's mean charges of an element differed by 0.01 e in the median, and by about 0.3 e at most, in perchlorates, where our DFT code's match a calculation with all the electrons."}, "notes": ["A Bader charge is not an oxidation state: in a salt it's usually smaller, and in an alloy it also counts how the atoms share the space.", "Our own script averages the atoms' charges, and gives any maximum of the density on a bond between two like atoms of a non-metal or metalloid to those atoms.", "Electrons between the atoms, as in an electride, count as an atom's unless the density has a maximum there.", "The values leave out spin–orbit coupling."], "structure": {"cell": {"a": 3.137, "c": 20.782}, "sites": [["Ta", "6c", 0, 0, 0.2241], ["Au", "3a", 0, 0, 0], ["C", "3b", 0, 0, 0.5]], "relaxed_in": "r²SCAN", "starting_structure": "a calculated one from the Alexandria database"}, "values": {"mean_charges_e": {"Ta": 1.57, "Au": -1.07, "C": -2.07}, "mean_basin_volumes_Å3": {"Ta": 12.9, "Au": 22.1, "C": 11.1}}, "ground_state": {"method": "r²SCAN", "program": "our DFT code", "energy_above_hull_meV_per_atom": 40, "magnetic_order": "none"}, "run_times": {"this_property": ["Our DFT code, r²SCAN single point with Bader charges (4 atoms, 4,624 k-points): 24 s on 4 vCPUs (AMD EPYC)."]}}